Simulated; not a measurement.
{"formula": "Y2MnO2Se2", "space_group": "C2/m", "property": "magnetocrystalline anisotropy and orbital moments", "method": {"name": "r²SCAN with spin–orbit coupling, in the projected form, by second variation", "program": "dft", "known_error": "On insulators with first-row d³ or high-spin d⁵ ions in our tests, it missed the measured anisotropy by up to 0.35 meV per magnetic atom. On eight of those in the DFT code, second variation missed by up to 0.13 meV, which was half of that crystal's measured value, and gave the wrong sign for one with a tiny anisotropy. r²SCAN has no unique form for spins that can tilt. On 60 random magnets with small cells, in the DFT code but with older PAW data and coarser k-meshes, the spin–orbit part in its multicollinear form, which we trust less, differed from the projected form's by a median of 21%, and had the other sign for 6. In the projected form, second variation came within 10% of self-consistent runs for 56 of the 58 of those that had both."}, "notes": ["These values belong to the calculated collinear order, which may well not be the real one, and another order would have others.", "The anisotropy is for 0 K, and includes the dipolar energy. We haven't tested the orbital moments against measurements.", "The remaining notes are on the crystal's structure and ground state.", "r²SCAN can choose the wrong magnetic order, or give one to a crystal that really has none."], "caution": "The crystal's structure or ground state is in some doubt; see the notes after the results.", "values": {"anisotropy_constant_MJ_per_m3": 0.26, "anisotropy_energy_meV_per_magnetic_atom": 0.21, "easy_axis": "[1 −0.07 0.64]", "hard_axis": "[0.01 1 0.01]", "direction_is_clear_of_the_known_error": false, "orbital_moments_μB": {"spins along [1 −0.07 0.64]": {"Mn": 0.011}, "spins along [0.11 0 1]": {"Mn": 0.005}}}, "structure": {"cell": {"a": 11.307, "b": 3.773, "c": 6.975, "beta": 122.05}, "sites": [["Y", "4i", 0.1912, 0, 0.7504], ["Mn", "2a", 0, 0, 0], ["O", "4i", 0.2007, 0, 0.0827], ["Se", "4i", 0.4332, 0, 0.6671]], "relaxed_in": "r²SCAN", "starting_structure": "a calculated one from the Alexandria database"}, "ground_state": {"method": "r²SCAN", "program": "dft", "energy_above_hull_meV_per_atom": 72, "magnetic_order": "antiferromagnetic"}, "notes_on_the_results": {"notes": ["In the calculated order, spins are opposed in all of the Mn–Mn pairs at 3.77 Å. The real crystal's pattern can be another.", "Spin–orbit coupling is added to the collinear state by second variation. In r²SCAN the spin moments within atomic spheres are Mn ±3.92, O ±0.04 μB. Without spin–orbit coupling, and on a rough k-mesh, the gap is about 1.9 eV.", "The easiest direction comes out as [1 −0.07 0.64]. Spins along [0.11 0 1] cost 0.206 meV per magnetic atom more, and along [0.01 1 0.01], the hardest, 0.222. The barrier between the first two is K = 0.262 MJ/m³, to within about 0.002 from the k-points and their smearing. In our tests on insulators semilocal functionals have missed by as much as this K, so which direction is easiest is in some doubt. The order has less symmetry than the crystal, and this is for the domain whose spins are reversed by the shortest step along [110] and kept by that along [1 −1 0].", "In meV per magnetic atom, the energy along [0.11 0 1] less that along [1 −0.07 0.64] is made of +0.187 from spin–orbit coupling in second variation and +0.019 from the dipolar fields between the atoms (without a sample's shape). Half the change in each element's spin–orbit energy is Y +0.009, Mn +0.115, O −0.014, Se +0.077. That splits what two elements cause together equally between them, and would add up to the first part if second order were exact.", "Orbital moments are means over a site's atoms, projected on orthogonalised (Löwdin) atomic orbitals, in second variation, and positive where parallel to the atom's spin.", "The dipolar part is summed over the spin density of the run without spin–orbit coupling. It leaves out each atom's field on itself, taking an atom to be all the points that lie nearest to it. With touching spheres as the atoms, it would be −0.009 meV per magnetic atom, in place of +0.019.", "In its projected form, r²SCAN sees the spin density only along the direction that is being tested, so a tilt of the spins away from that direction has no exchange field.", "The finest k-mesh has 384 points, with a smearing of 0.05 eV. The directions are compared by their free energies at that smearing. The PAW data and the cutoff, of 594 eV, are the defaults of the DFT code.", "The remaining notes are on the crystal's structure and ground state.", "Another structure of this formula, one built by analogy with a form of Ce₂MnO₂Se₂, in space group P-4m2, lies 55 meV per atom below the crystal.", "Without a U, the gap in r²SCAN of a compound with moments on an open d shell can be several times too narrow."]}, "run_times": {"this_property": ["r²SCAN single point (14 atoms, 48 k-points, spin-polarised): 46 s on 4 vCPUs (Intel Xeon).", "NumPy and SciPy, dipolar sum over the spin density: 17 s on 4 vCPUs (Intel Xeon).", "r²SCAN single point with force-theorem magnetic anisotropy, continued from the converged state (14 atoms, 48 k-points, 384-point k-mesh for the non-self-consistent bands, spin-polarised): 14 min on 4 vCPUs (Intel Xeon).", "Together these used 61 vCPU-minutes."]}}